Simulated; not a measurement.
{"formula": "PbPtCrO6", "space_group": "P-31c", "property": "effective masses", "method": {"name": "r²SCAN without spin–orbit coupling or phonons, as the bare bands' conductivity masses, averaged over each edge's carriers at 300 K", "program": "The DFT code and BoltzTraP2 26.3.1"}, "notes": ["A carrier's mass is the harmonic mean over directions.", "The distance to the next band is the least at one k-point, among the states within 0.1 eV of the edge.", "The masses are averaged over magnetic domains.", "The moments are held in their order, which a real crystal may have lost at 300 K. Another order, even of nearly the same energy, can halve or double a heavy mass.", "The remaining notes are on the crystal's structure and ground state.", "r²SCAN can choose the wrong magnetic order, or give one to a crystal that really has none."], "caution": "Some of these results are doubtful; see the notes after them.", "structure": {"cell": {"a": 5.099, "c": 9.249}, "sites": [["Pb", "2b", 0, 0, 0], ["Pt", "2c", "1/3", "2/3", 0.25], ["Cr", "2d", "2/3", "1/3", 0.25], ["O", "12i", 0.0127, 0.3676, 0.6354]], "relaxed_in": "r²SCAN", "starting_structure": "a calculated one from the Alexandria database"}, "values": {"electron_mass_mₑ": 5.3, "electron_masses_by_direction_mₑ": {"in the ab plane": 8.3, "along c": 3.1}, "electron_density_of_states_mass_mₑ": 5.2, "effective_density_of_conduction_states_at_300_K_per_cm3": 2.9e+20, "distance_to_the_next_conduction_band_of_its_spin_eV": 0.0, "hole_mass_mₑ": 4.6, "hole_masses_by_direction_mₑ": {"in the ab plane": 4.0, "along c": 7.2}, "hole_density_of_states_mass_mₑ": 6.6, "effective_density_of_valence_states_at_300_K_per_cm3": 4.3e+20, "distance_to_the_next_valence_band_of_its_spin_eV": 0.0}, "ground_state": {"method": "r²SCAN", "program": "dft", "energy_above_hull_meV_per_atom": 167, "magnetic_order": "antiferromagnetic", "kind_of_order_is_decided_in_this_method": false}, "notes_on_the_results": {"notes": ["HSE06 puts a band edge in another valley, so the masses may differ from these.", "The gap of these bands, 0.22 eV, is well under HSE06's, 1.38, but HSE06 can overstate the gaps of such compounds, so either may be the nearer.", "The real crystal may be a metal, without these band edges.", "The magnetic cell is twice as large as the crystal's primitive cell. That folds the bands, so the next band can be the same one, brought from another wavevector.", "The remaining notes are on the crystal's structure and ground state.", "The magnetic order is undecided, since the states that were compared may fill their orbitals differently.", "In its magnetic order, a distortion strains the crystal by up to 0.3% and shifts atoms by up to 0.01 Å, which is averaged out in the structure that is given.", "The ground state's band edges weren't searched for again with spin–orbit coupling, so its gap with that may be too wide.", "Without a U, the gap in r²SCAN of a compound with moments on an open d shell can be several times too narrow."], "on_the_method": {"known_error": "We have no test on magnets or on bands as narrow as its electrons' and holes', whose masses depend strongly on the functional, and whose real carriers often hop as small polarons."}}, "run_times": {"this_property": ["r²SCAN single point with band energies, 7 runs (36 atoms, 90 k-points, spin-polarised): from 27 s (bands at 1 k-point) to 5.3 min (bands at 320 k-points) on 16 vCPUs (Intel Xeon), summing to 20 min.", "BoltzTraP2, band interpolation and Boltzmann transport (36 atoms, 22 bands, 812 irreducible k-points): 47 s on 4 vCPUs (AMD EPYC).", "Together these used 5.4 vCPU-hours."]}}